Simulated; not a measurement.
{"formula": "Na3MoO4Cl", "space_group": "P4/nmm", "property": "a calculation that gave no result", "of": "the paramagnet's gap, local moments and mass enhancement, from its d electrons' repulsion", "method": {"name": "DFT+DMFT, starting from the crystal as relaxed in r²SCAN", "program": "Quantum ESPRESSO 7.5", "settings": {"double_counting": "following", "kelvin": 600, "anion_u": true}, "in_general": "Dynamical mean-field theory solves open d shells' density–density repulsion by quantum Monte Carlo, without magnetic order, spin–orbit coupling or correlations between atoms. It starts from DFT, with a fixed U lowering anions' p levels. U is from linear response (±0.5 eV), and J 70% of the atom's. Gaps are mostly within 1 eV of measurement (Fe₂O₃'s is nearly doubled), γ within about threefold. Some Mott insulators stay metallic. Its bands are r²SCAN's, or PBEsol's if that loop fails, lets a d count run away or loses a high spin. In our tests its gaps on r²SCAN's and PBEsol's bands differed by up to about 0.8 eV, either way. On r²SCAN's its γ was lower in 9 of 10 metals, typically by 15%, and so further below measurement in 8. On r²SCAN's bands over a third of the high-spin oxides of Mn, Fe and Co didn't settle, and so got no values. On PBEsol's, the fluoride MnF₂'s gap is 2 to 4 eV too narrow. Quantum ESPRESSO gives the bands and U. TRIQS gives the orbitals and lattice sums, and w2dynamics the Monte Carlo, which TRIQS repeats. Our own scripts run the loop, fit the self-energy, and derive gaps, masses and γ."}, "notes": ["Its times may leave out other runs that it had begun."], "structure": {"origin_choice": 2, "cell": {"a": 7.456, "c": 5.304}, "sites": [["Na", "2c", 0.25, 0.25, 0.3566], ["Na", "4d", 0, 0, 0], ["Mo", "2b", 0.75, 0.25, 0.5], ["O", "8i", 0.25, 0.5602, 0.299], ["Cl", "2c", 0.25, 0.25, 0.8415]], "relaxed_in": "r²SCAN", "starting_structure": "a measured one from the Crystallography Open Database"}, "notes_on_the_results": {"notes": ["In PBEsol without spin, the d shell of Mo has under 0.25 states in the nearest 1.5 eV of the filled bands or of the empty ones. That is this method's cut-off, so it finds no open shell to correlate."]}, "run_times": {"this_calculation": ["Quantum ESPRESSO, PBEsol ground state with its orbital projections (18 atoms): 25 s on 16 vCPUs (AMD EPYC)."]}}